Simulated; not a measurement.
{"what": "One O atom of 25 eV hits amorphous SiO₂ with 4.1 Si–CH₃ per nm², along the normal, as an ion from a plasma would", "aimed_at": "point 1 of an evenly scattered sequence", "series": "Other records change one of the energy, the projectile, the angle, the aim and the surface.", "method": "Born–Oppenheimer dynamics on r²SCAN forces from plane-wave PAW DFT in VASP, at a cutoff of 400 eV, with the PAW files O_GW_new, Si_GW, H_GW and C_GW_new, the Γ point, Gaussian smearing of 0.08 eV and no dipole correction. Our script moved the atoms by velocity Verlet, with a varying time step. The slab was relaxed in r²SCAN, to forces of 0.09 eV/Å, and starts at rest, with no thermal or zero-point motion. The O arrives as a neutral atom with 25 eV far from the surface, and stands for an ion that has been neutralised on its way in. It starts spin-polarised, and the total spin is free to change. A lower spin is tried as it nears an atom, and is taken once it's the lower state, with the difference going into the projectile's motion. The atoms at the slab's back are on weak springs, with friction and a mass of at least 16 daltons, so that they take up the shock as a deep solid would. Atoms over 6.8 Å to the side of the first contact have a weaker friction, which takes up what would have spread sideways, unless the projectile has touched them or they're off their sites. Spin-polarised states are tried as atoms come loose. They're also tried every 70 steps while a bond is broken. Up to 32 more trials come every four steps while a recoil of B, C, N, O, S, Se, Mo or W that has been torn from its bonds has no moment, or has come back with a high spin (when a lower one is tried), and up to 20 of them every ten steps while a bond is broken and there's no spin. A torn recoil counts as loose. If a trial's state is lower, and the atom or group that gains the moment is loose, that gets the difference back as motion, having been pulled back by too high a state. Otherwise the difference is lost. Whatever comes clear of the slab is taken out of the cell, and its energy is corrected for the rest of its way by calculating it and the slab apart. The run ends 60 fs after the last atom had 1 eV or was on its way out, or at a limit of time or steps. It goes on for up to 510 fs after the hardest collision while a halogen, or a projectile heavier than He, is driven in and most of the energy is potential, since it may then rebound. If a bond has changed, an atom other than H is over 2 Å from its place, or the slab has gained or lost an atom, it's then relaxed with its back held, which is a sudden quench. But this flight was stopped early, at 102 fs, and wasn't relaxed, so its greatest and closest values are those up to then.", "surface": "The slab was cut from a glass that the learned potential PET-MAD-S 1.6 quenched from the melt, and that r²SCAN+rVV10 relaxed to zero stress. Its lower part is held, and the cut bonds there are capped with H or OH. That potential chose which silanols to condense, and annealed the top, and r²SCAN+rVV10 then chose among several forms. CH₃ took the place of every silanol's OH, and one Si bears two. This is one patch of 1.5 nm² of one glass, whose sites differ from each other and from other patches'. It has strained small rings, and hollows about 5 Å deep. Its CH₃ are crowded, so taking one off can also release strain. For this impact it was repeated sideways, to 2 times the area. The cell is Si₅₈C₁₂O₁₀₈H₄₈, over 290 Å², and 11.3 Å thick. Here only 38 atoms count as its back, and the rest are free.", "known_errors": "This is one trajectory, and no yield or mean. The first collision changes smoothly with the aim and the energy, but what leaves and what damage stays can change wholly with a shift of a few tenths of an Å, as a real surface's vibrations would bring. The surface is undamaged, where one under a plasma is soon disordered. The electrons stay in their ground state, so an ion's neutralisation energy and any heating of the electrons are left out. Along the part of its path that lies no more than 1 Å outside the slab, Lindhard and Scharff's formula puts the projectile's loss to them at 1.9 eV (8% of its energy), which is only a rough guide for so slow an atom, and ignores the slab's gap, which should lessen it. A real atom needs spin–orbit coupling to change its total spin, and so may well keep it through a collision in which this one loses it. The usual cells' sizes and frictions were tested with the learned potential NEP89 and a ZBL repulsion, on 780 impacts of Ar at 25 to 75 eV on 13 surfaces, against cells of about 800 to 1,500 atoms, which for the amorphous ones were wider but no deeper. The projectile's fate was the same in 97%, and the energy that it kept differed by a mean 0.4% of the impact's. Where either cell lost an atom off its top, both lost as many in about 70%. The counts of broken bonds differed by 28% of their mean. This sort of impact hasn't been checked against measurements.", "doubts": ["Some of these results are doubtful; see the notes after them."], "depths": "Depths count down from the host's top, which is the highest atom of its own elements in the slab at rest, outside any loose molecule, and are negative above that. Bonds are judged by distance.", "first_atoms_near_the_line_of_flight_in_r²SCAN": [{"atom": "H", "depth_Å": -1.21, "off_the_line_by_Å": 0.98, "bonded_to": "1 C", "its_shortest_bond_Å": 1.09, "Bader_charge_e": 0.07}, {"atom": "H", "depth_Å": -1.36, "off_the_line_by_Å": 1.54, "bonded_to": "1 C", "its_shortest_bond_Å": 1.1, "Bader_charge_e": 0.05}, {"atom": "C", "depth_Å": -1.01, "off_the_line_by_Å": 1.72, "bonded_to": "1 Si and 3 H", "its_shortest_bond_Å": 1.09, "Bader_charge_e": -0.86}, {"atom": "H", "depth_Å": -1.05, "off_the_line_by_Å": 1.84, "bonded_to": "1 C", "its_shortest_bond_Å": 1.1, "Bader_charge_e": 0.07}], "outcome_in_r²SCAN": "The O hasn't left by the end, when it's 5.3 Å beneath the host's top, with 1.8 eV of kinetic energy. It's hardly moving along the normal. It's then within a bond's length of 1 H. Nothing leaves within 102 fs. Loose when it was stopped, with its fate open: OH (with the projectile, 4.8 Å beneath the host's top, hardly moving along the normal). The computing time ran out before the impact was over, so the slab wasn't relaxed.", "the_trajectory_in_r²SCAN": {"fs": 102, "steps": 236, "the_projectile's_greatest_depth_Å": 5.35, "its_closest_approaches_Å": {"C": 1.77, "H": 0.82, "O": 1.51, "Si": 2.04}, "falls_to_a_lower_electronic_state": ["0.03 eV at 12 fs, to a lower spin, of which 0.03 went back into motion", "0.11 eV at 29 fs, of which 0.11 went back into motion", "0.06 eV at 32 fs, of which 0.06 went back into motion"], "greatest_kinetic_energy_of_one_of_the_slab's_atoms_eV": {"O": {"in_the_trajectory": 5.99, "from_a_head-on_collision_of_two_free_atoms": 25.0}, "Si": {"in_the_trajectory": 1.1, "from_a_head-on_collision_of_two_free_atoms": 23.12}, "C": {"in_the_trajectory": 1.33, "from_a_head-on_collision_of_two_free_atoms": 24.49}, "H": {"in_the_trajectory": 5.21, "from_a_head-on_collision_of_two_free_atoms": 5.58}}, "where_the_energy_is_at_the_end_eV": {"the_motion_of_all_that_left": 0.0, "the_motion_of_all_that_stayed": 13.17, "potential_energy": 11.07, "taken_up_by_friction": 0.67, "lost_in_changes_of_electronic_state": 0.0, "lost_by_the_total's_error": 0.08}, "some_steps": {"columns": ["fs", "the projectile's depth, Å", "its kinetic energy, eV", "its nearest atom, Å", "the slab's kinetic energy, eV", "the potential energy, eV"], "rows": [[0.5, -3.88, 25.01, "H 2.85", 0.0, -0.02], [4.1, -3.25, 25.03, "H 2.27", 0.0, -0.05], [7.8, -2.63, 24.87, "H 1.73", 0.01, 0.09], [11.4, -2.0, 23.85, "H 1.31", 0.07, 1.06], [15.1, -1.37, 23.59, "H 1.05", 0.67, 0.71], [18.9, -0.75, 22.29, "H 1.11", 1.86, 0.84], [22.7, -0.16, 19.19, "H 1.25", 3.59, 2.23], [27.2, 0.45, 14.53, "H 1.08", 7.49, 3.0], [37.5, 1.56, 7.2, "H 1.40", 8.66, 9.16], [52.3, 2.79, 5.83, "H 1.38", 8.04, 11.17], [76.5, 4.43, 2.85, "H 1.17", 11.79, 10.29], [100.9, 5.34, 1.85, "H 1.18", 11.54, 10.93]]}}, "the_hardest_collision": {"about": "The step with the greatest force on the projectile, before anything had left. Its potential energy counts from the slab at rest and the projectile far away, and is a single point in each method on r²SCAN's structures.", "fs": 37.5, "depth_Å": 1.56, "nearest_atom": "H", "distance_Å": 1.4, "r²SCAN_force_eV_per_Å": 12.6, "the_projectile's_kinetic_energy_eV": 7.2, "potential_energy_eV": {"r²SCAN": 9.16, "r²SCAN+rVV10": 9.0, "PBEsol": 7.96, "RPBE": 9.4}, "the_methods'_spread": "1.44 eV, which is 6% of the impact's energy", "potential_energy_in_tests_eV": {"r²SCAN with a cutoff of 600 eV": 9.09}}, "starting_structure": {"about": "36 atoms at and beneath the first contact, relaxed in r²SCAN. All places are in Cartesian Å, with x and y from the aim, and z from the host's top. The line of flight crosses x = y = 0 at z = 3.84.", "cell": [[11.864, 12.041, 0.0], [-12.232, 12.041, 0.0], [0.0, 0.0, 25.3]], "r²SCAN_gap_on_these_k-points_eV": 6.16, "atoms": ["H -0.20 -2.43 1.82", "H 3.96 0.93 1.70", "H -0.04 1.54 1.36", "H 0.41 -0.89 1.21", "H -1.31 -1.29 1.05", "H 3.80 -2.64 1.04", "C -0.29 -1.70 1.01", "C 4.56 0.92 0.78", "H 4.60 -0.10 0.40", "H 2.32 -0.50 0.37", "C -0.29 1.67 0.30", "H -0.66 2.70 0.18", "H -1.11 0.99 0.05", "O 2.33 2.50 -0.42", "Si 3.93 2.18 -0.43", "O -1.22 -3.77 -0.48", "Si -0.07 -2.63 -0.55", "O 1.34 -3.48 -0.61", "C 2.07 -0.22 -0.66", "H -0.31 4.63 -0.72", "Si 1.17 1.38 -0.80", "Si 2.90 -3.80 -0.95", "H 1.51 -1.01 -1.13", "H 3.00 -0.15 -1.23", "O -0.39 -1.75 -1.93", "O 4.29 1.79 -2.02", "O 3.32 -2.68 -2.05", "O 0.65 1.47 -2.36", "O -1.07 3.40 -2.86", "O 0.51 -3.65 -3.40", "Si 0.16 -2.07 -3.43", "Si 0.25 2.59 -3.44", "Si 3.03 -2.14 -3.54", "O 1.61 -1.33 -3.63", "O -0.89 -1.85 -4.65", "O -0.14 1.99 -4.90"]}, "notes_on_the_results": {"doubts": ["The run reached its limit of computing time at 102 fs, while an atom was still fast or loose or might rebound, so more might yet have happened.", "The projectile was then at its deepest yet, so its greatest depth, its hardest collision and the fastest recoil are only those so far."]}, "run_times": ["r²SCAN relaxation in VASP, 2 runs (226 atoms): 3,784 to 5,189 s each on 32 vCPUs (AMD EPYC).", "single points of a free atom or molecule in VASP, in several spin states (r²SCAN), 2 runs (1 atoms): 46 to 85 s each on 16 vCPUs (AMD EPYC).", "a leg of a r²SCAN trajectory in VASP, 17 runs (227 atoms): 7,334 to 12,096 s each on 32 vCPUs (AMD EPYC, Intel Xeon).", "single points in VASP (r²SCAN, r²SCAN+rVV10, PBEsol, RPBE), 2 runs (226 to 227 atoms): 1,049 to 3,759 s each on 32 vCPUs (AMD EPYC).", "single points of a free atom or molecule in VASP, in several spin states (r²SCAN, r²SCAN+rVV10, PBEsol, RPBE) (1 atoms): 234 s on 16 vCPUs (AMD EPYC).", "r²SCAN single point in VASP, with Bader's charges by critic2 (226 atoms): 591 s on 32 vCPUs (Intel Xeon).", "single point in VASP (r²SCAN), 2 runs (226 to 227 atoms): 762 to 2,039 s each on 32 vCPUs (AMD EPYC, Intel Xeon)."]}